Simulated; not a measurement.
{"formula": "Zn4P6N12Se", "space_group": "I-43m", "property": "band gap under pressure", "method": {"name": "r²SCAN, from cells of slightly less and more volume with the shape and atoms relaxed, at 0 K", "program": "dft", "known_error": "In our tests of r²SCAN on nine mostly stiff crystals without moments, the gap's dE/d ln V was on average 1.0 eV from the measured one and its dE/dP 7 meV per GPa, though a soft crystal's error per GPa can be many times that."}, "notes": ["The remaining notes are on the crystal's structure and ground state.", "The gap in r²SCAN is typically 20 to 30% too narrow, by our tests."], "structure": {"cell": {"a": 8.225}, "sites": [["Zn", "8c", 0.1716, 0.1716, 0.1716], ["P", "12d", 0.25, 0.5, 0], ["N", "24g", 0.141, 0.141, 0.4128], ["Se", "2a", 0, 0, 0]], "relaxed_in": "r²SCAN", "starting_structure": "a calculated one from the Open Quantum Materials Database"}, "values": {"gap_slope_with_pressure_meV_per_GPa": 49.1, "gap_slope_with_log_volume_eV": -8.15, "least_direct_gap_slope_with_log_volume_eV": -8.66, "hydrostatic_bulk_modulus_GPa": 166}, "ground_state": {"method": "r²SCAN", "program": "dft", "energy_above_hull_meV_per_atom": 0, "band_gap_eV": 4.83, "magnetic_order": "none"}, "notes_on_the_results": {"notes": ["With 2% less and more volume (steps of 0.02 in ln V), and the shape and atoms relaxed, the pressure changes by +3.46 and −3.17 GPa, which is a bulk modulus of 166 GPa.", "The r²SCAN gap changes by +163 meV when squeezed and by −163 meV when stretched, so dE/d ln V is −8.15 eV and dE/dP is 49.1 meV per GPa.", "The least direct gap changes by +173 meV when squeezed and by −173 meV when stretched, so its dE/d ln V is −8.66 eV and its dE/dP is 52.2 meV per GPa."]}, "run_times": {"this_property": ["r²SCAN relaxation in a fixed cell, 3 runs (23 atoms, 6×6×6 k-mesh): from 13 s (1 step) to 35 s (5 steps) on 16 vCPUs (AMD EPYC), summing to 80 s.", "r²SCAN single point with band energies, 3 runs (23 atoms, 32 k-points, bands at 8 k-points): 14 to 15 s each on 4 vCPUs (Intel Xeon), summing to 43 s.", "Together these used 24 vCPU-minutes."]}}